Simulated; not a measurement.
{"formula": "Ca8CdTl2", "space_group": "C2/m", "property": "electric field gradients and quadrupole couplings", "method": {"name": "r²SCAN", "program": "dft", "known_error": "These runs use the DFT code's usual PAW data, as the ground state did."}, "notes": ["The gradients are for atoms at rest. Vzz is the tensor's principal value of largest size. A coupling is the size of eQVzz/h, for the isotope's tabulated quadrupole moment Q (Stone, IAEA, INDC(NDS)-0833, 2021). A site's number counts its element's sites in the structure's order.", "Spin–orbit coupling is left out, which can move the gradients at and beside Tl. In our tests it moved some heavy elements' by next to nothing, and Bi's in Bi₂Se₃ by over half.", "We haven't compared a gradient at Tl with measurement, so the known error doesn't cover it.", "The gradients are those of the magnetic state, whose order, uneven filling of the orbitals or slight distortion can give a site a gradient or an asymmetry that the structure's symmetry forbids. Where it makes a site's atoms differ, the largest is given. An NQR line leaves out the hyperfine field of that order, which would split it."], "caution": "Some of these results are doubtful; see the notes after them.", "structure": {"cell": {"a": 19.056, "b": 5.413, "c": 7.618, "beta": 110.26}, "sites": [["Ca", "4i", 0.0985, 0, 0.452], ["Ca", "4i", 0.1677, 0, 0.9554], ["Ca", "4i", 0.3006, 0, 0.7005], ["Ca", "4i", 0.4722, 0, 0.2159], ["Cd", "2a", 0, 0, 0], ["Tl", "4i", 0.3196, 0, 0.3033]], "relaxed_in": "r²SCAN", "starting_structure": "a calculated one from the Open Quantum Materials Database"}, "values": {"sites": {"Ca1": {"Vzz_1e21_V_per_m2": 2.21, "asymmetry": 0.34, "Vzz_axis": "at 81° to its shortest bond (to Cd)", "isotope": "43Ca", "quadrupole_coupling_size_MHz": 2.18, "highest_NQR_line_MHz": 0.461}, "Ca2": {"Vzz_1e21_V_per_m2": -0.78, "asymmetry": 0.18, "Vzz_axis": "at 43° to its shortest bond (to Tl)", "isotope": "43Ca", "quadrupole_coupling_size_MHz": 0.767, "highest_NQR_line_MHz": 0.164}, "Ca3": {"Vzz_1e21_V_per_m2": -0.99, "asymmetry": 0.52, "Vzz_axis": "at 29° to its shortest bond (to Tl)", "isotope": "43Ca", "quadrupole_coupling_size_MHz": 0.975, "highest_NQR_line_MHz": 0.203}, "Ca4": {"Vzz_1e21_V_per_m2": 1.78, "asymmetry": 0.75, "Vzz_axis": "at 73° to its shortest bond (to Tl)", "isotope": "43Ca", "quadrupole_coupling_size_MHz": 1.76, "highest_NQR_line_MHz": 0.353}, "Cd": {"Vzz_1e21_V_per_m2": 3.18, "asymmetry": 0.74}, "Tl": {"Vzz_1e21_V_per_m2": -18.2, "asymmetry": 0.54}}}, "ground_state": {"method": "r²SCAN", "program": "dft", "energy_above_hull_meV_per_atom": 0, "magnetic_order": "ferromagnetic"}, "notes_on_the_results": {"notes": ["At Cd and Tl, a coarser mesh of k-points may change the gradient by up to a quarter, or by 0.04 × 10²¹ V/m² where it is small.", "The remaining notes are on the crystal's structure and ground state.", "DFT often gives a metal weak moments that the real one lacks, so this one's may not be real."]}, "run_times": {"this_property": ["r²SCAN single point with electric field gradients (11 atoms, 560 k-points, spin-polarised): 4.3 min on 16 vCPUs (Intel Xeon).", "r²SCAN single point with electric field gradients on a coarser k-mesh as a check (11 atoms, 243 k-points, spin-polarised): 6.2 min on 16 vCPUs (Intel Xeon).", "Together these used 2.8 vCPU-hours."]}}